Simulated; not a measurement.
{"material": "amorphous Hf₅₅Al₁₇Ti₁₅Sr₁₃ oxide", "family": "amorphous high-κ oxides", "design": {"base": "Hf", "second": "Ti", "second_percent": 15, "third": "Al", "third_percent": 17, "fourth": "Sr", "fourth_percent": 13, "nitrogen": 0}, "nominal_atomic_percent": {"Al": 6.1, "Hf": 19.75, "O": 64.09, "Sr": 4.67, "Ti": 5.39}, "method": "One cell of this glass, which learned potentials quenched from the melt and DFT then relaxed. One cell's values scatter about the glass's. Springs kept the hot anions from pairing. So fast a quench leaves more disorder than a real glass has, and the composition may really crystallise or unmix. VASP then calculated the cells in r²SCAN+rVV10 at one k-point, without spin. A cell counts as relaxed if no force is over 0.15 eV/Å. A learned potential proposes how the ions follow a strain or a field, and directions in which it slides are pinned. That can leave one cell's modulus a fifth too high. The moduli are Voigt's averages, an upper bound. Neighbours are counted within 1.32 times the cation's usual distance to its three nearest anions, and their means are over the cations. The mean bond length averages each kind of bond's median. The formation energy is from the elements' crystals and molecules, whose runs had their own cutoff and k-meshes, with no correction. The electrons' responses are plain r²SCAN's. The spectrum is of independent electrons on a finer mesh, with the empty bands raised by HSE06's shift. Tauc's line is fitted where α is 30,000 to 200,000 per cm, and no gap is given where it ends well below the cells' lowest transitions. The index is at 633 nm, from ε∞ in a finite field, with that spectrum's dispersion.", "check_against_measurements": {"summary": "Against measurements on dense films and bulk glasses of oxides and oxynitrides, this method's mean error, and its root-mean-square error in a change, were: density 1% low and 5% (45 cases); Young's modulus 18% low and 21% (29 cases); index 1% high and 3% (34 cases); dielectric constant κ 3% low and 37% (76 cases); Tauc gap 13% low and 23% (31 cases, and 1 with no value). Over amorphous materials of all sorts, they were 1% high and 2% for 50 bond lengths, and 1% high and 13% for 53 coordination numbers. No formation energy or thermal conductivity was compared.", "properties": {"density": {"bar": "met", "least_change_taken_as_resolved": "12%"}, "Young's modulus": {"bar": "missed, with an error in a change of 21% (23% among films), against a bar of 11% and 64% for predicting no change", "least_change_taken_as_resolved": "26%"}, "refractive index": {"bar": "missed, with an error in a change of 4.1% among films, against a bar of 3.5% and 19% for predicting no change", "least_change_taken_as_resolved": "7%"}, "dielectric constant κ": {"bar": "missed, with an error in a change of 37% (45% among films), against a bar of 15% and 90% for predicting no change", "least_change_taken_as_resolved": "57%"}, "Tauc gap": {"bar": "missed, with an error in a change of 23%, against a bar of 9% and 39% for predicting no change", "least_change_taken_as_resolved": "26%"}, "mean bond length": {"bar": "missed, with an error in a change of 2.7% among films, against a bar of 2% and 22% for predicting no change", "least_change_taken_as_resolved": "4%"}, "mean coordination number": {"bar": "missed, with an error in a change of 13% (15% among films), against a bar of 10% and 69% for predicting no change", "least_change_taken_as_resolved": "17%"}}}, "atoms_in_the_cell": {"Al": 6, "Hf": 20, "O": 64, "Sr": 5, "Ti": 5}, "density_g_per_cm3": 7.08, "youngs_modulus_gpa": 123.364, "mean_coordination": 6.139, "mean_bond_length_angstrom": 2.152, "formation_energy_ev_per_atom": -3.568, "bulk_modulus_gpa": 102.251, "shear_modulus_gpa": 47.487, "failures": [], "structure_from_the_learned_potential": {"cubic_cell_side_angstrom": 10.853, "positions_angstrom": {"Al": [[4.259, 4.787, 6.926], [2.245, 2.202, 7.168], [10.399, 0.212, 8.755], [1.229, 9.447, 10.236], [1.045, 4.637, 5.892], [4.103, 8.797, 0.332]], "Hf": [[2.383, 1.28, 4.395], [2.966, 3.86, 9.986], [8.016, 2.158, 10.151], [0.606, 6.719, 8.413], [1.805, 9.37, 2.753], [6.053, 10.094, 9.284], [8.688, 3.914, 1.822], [7.893, 10.81, 6.32], [5.675, 8.319, 6.454], [10.676, 3.703, 9.222], [5.093, 9.36, 3.468], [0.27, 6.435, 3.668], [7.177, 5.992, 4.052], [5.469, 2.337, 8.146], [2.892, 7.313, 5.65], [9.148, 7.152, 6.314], [3.799, 6.905, 8.997], [3.073, 9.967, 7.814], [5.84, 2.948, 4.839], [7.87, 0.941, 2.519]], "O": [[2.928, 8.875, 9.857], [8.841, 9.729, 2.331], [7.038, 9.438, 7.514], [1.243, 10.497, 8.735], [3.724, 8.52, 2.019], [10.202, 10.001, 10.24], [3.399, 10.486, 3.622], [3.38, 4.095, 1.114], [5.008, 10.263, 0.12], [2.242, 5.831, 9.693], [9.54, 0.446, 7.275], [8.427, 0.294, 4.375], [5.917, 4.068, 6.678], [2.099, 5.617, 2.908], [0.661, 7.804, 10.197], [9.579, 2.24, 2.488], [2.766, 5.256, 5.927], [8.099, 6.029, 7.907], [4.321, 4.893, 8.751], [4.231, 2.124, 4.086], [6.956, 0.978, 8.895], [10.035, 1.715, 9.679], [1.632, 7.991, 4.283], [1.68, 2.692, 8.754], [7.363, 2.71, 3.624], [0.923, 0.122, 3.556], [6.94, 3.546, 8.968], [0.117, 4.527, 4.359], [8.251, 4.824, 5.453], [8.977, 9.046, 5.608], [7.114, 7.153, 5.729], [1.685, 10.175, 0.914], [7.443, 5.415, 2.111], [6.757, 7.965, 3.09], [3.819, 2.967, 7.011], [0.545, 7.779, 2.018], [1.333, 2.793, 5.782], [7.387, 8.886, 10.23], [1.067, 3.552, 0.195], [4.545, 7.541, 4.478], [5.564, 4.846, 4.13], [6.632, 1.634, 6.307], [9.147, 7.143, 3.982], [9.259, 3.392, 7.709], [2.417, 0.595, 6.444], [6.083, 0.048, 2.606], [4.53, 0.391, 8.219], [4.421, 2.478, 9.906], [6.411, 9.665, 5.01], [7.148, 2.578, 1.091], [9.999, 7.904, 7.896], [2.274, 7.746, 7.635], [10.511, 5.211, 1.868], [9.057, 7.51, 0.678], [4.598, 6.596, 6.997], [8.2, 0.413, 0.481], [9.04, 3.836, 10.736], [4.84, 7.184, 10.73], [10.374, 5.655, 9.838], [0.626, 4.788, 7.648], [4.858, 8.665, 8.383], [3.775, 9.172, 6.109], [0.279, 6.503, 5.874], [1.825, 2.529, 2.789]], "Sr": [[0.343, 1.249, 1.116], [4.655, 1.676, 1.397], [4.376, 6.068, 2.263], [7.372, 6.312, 10.273], [9.717, 2.515, 5.055]], "Ti": [[7.796, 4.403, 7.302], [1.647, 4.12, 1.971], [8.179, 8.951, 3.9], [10.637, 6.751, 0.595], [8.752, 9.424, 0.401]]}}, "structure_relaxed_by_dft": {"cubic_cell_side_angstrom": 10.841, "positions_angstrom": {"Al": [[4.255, 4.777, 6.913], [2.24, 2.195, 7.163], [10.39, 0.209, 8.734], [1.232, 9.436, 10.223], [1.042, 4.633, 5.888], [4.104, 8.784, 0.339]], "Hf": [[2.38, 1.276, 4.398], [2.966, 3.85, 9.976], [8.005, 2.162, 10.129], [0.609, 6.706, 8.409], [1.804, 9.363, 2.754], [6.053, 10.081, 9.275], [8.659, 3.903, 1.837], [7.864, 10.804, 6.327], [5.664, 8.305, 6.455], [10.659, 3.699, 9.219], [5.076, 9.355, 3.485], [0.262, 6.428, 3.664], [7.171, 6.025, 4.041], [5.464, 2.332, 8.129], [2.882, 7.298, 5.644], [9.14, 7.144, 6.301], [3.799, 6.891, 8.985], [3.073, 9.952, 7.811], [5.837, 2.958, 4.819], [7.861, 0.938, 2.491]], "O": [[2.929, 8.862, 9.853], [8.843, 9.748, 2.313], [7.035, 9.42, 7.514], [1.251, 10.493, 8.73], [3.723, 8.506, 2.027], [10.196, 9.987, 10.22], [3.394, 10.492, 3.608], [3.377, 4.078, 1.12], [5.004, 10.25, 0.123], [2.234, 5.813, 9.681], [9.535, 0.453, 7.249], [8.388, 0.274, 4.363], [5.909, 4.068, 6.663], [2.086, 5.609, 2.892], [0.669, 7.792, 10.184], [9.568, 2.228, 2.482], [2.764, 5.241, 5.932], [8.096, 6.022, 7.888], [4.317, 4.879, 8.738], [4.227, 2.138, 4.07], [6.962, 0.974, 8.865], [10.019, 1.708, 9.661], [1.629, 7.984, 4.272], [1.678, 2.696, 8.745], [7.371, 2.72, 3.61], [0.913, 0.122, 3.57], [6.926, 3.547, 8.958], [0.106, 4.519, 4.358], [8.241, 4.837, 5.439], [8.956, 9.045, 5.605], [7.113, 7.162, 5.728], [1.687, 10.163, 0.915], [7.424, 5.425, 2.099], [6.768, 7.988, 3.097], [3.813, 2.958, 7.007], [0.55, 7.77, 2.014], [1.33, 2.786, 5.775], [7.373, 8.857, 10.221], [1.064, 3.541, 0.198], [4.553, 7.525, 4.478], [5.565, 4.857, 4.129], [6.62, 1.647, 6.29], [9.144, 7.134, 3.994], [9.242, 3.385, 7.701], [2.426, 0.59, 6.44], [6.075, 0.048, 2.622], [4.543, 0.386, 8.204], [4.415, 2.463, 9.897], [6.384, 9.67, 5.028], [7.128, 2.561, 1.091], [9.996, 7.9, 7.881], [2.278, 7.735, 7.636], [10.474, 5.204, 1.875], [9.064, 7.514, 0.679], [4.595, 6.584, 6.991], [8.188, 0.411, 0.455], [9.026, 3.83, 10.734], [4.837, 7.173, 10.723], [10.358, 5.645, 9.835], [0.609, 4.779, 7.637], [4.851, 8.655, 8.378], [3.769, 9.153, 6.095], [0.308, 6.499, 5.866], [1.824, 2.507, 2.78]], "Sr": [[0.335, 1.242, 1.111], [4.623, 1.655, 1.405], [4.367, 6.044, 2.262], [7.382, 6.287, 10.271], [9.714, 2.491, 5.04]], "Ti": [[7.786, 4.395, 7.283], [1.646, 4.101, 1.969], [8.172, 8.998, 3.902], [10.637, 6.74, 0.599], [8.742, 9.411, 0.394]]}}, "run_times": ["melt and quench on the learned potential PET-MAD-S 1.6 (with VASP's single points, to correct its pressure), 6 runs (98 to 100 atoms): 7,037 to 9,686 s each on 4 vCPUs (AMD EPYC).", "r²SCAN+rVV10 relaxation in VASP, 6 runs (98 to 100 atoms): 586 to 8,163 s each on 16 vCPUs (AMD EPYC).", "r²SCAN response to a field in VASP, 4 runs (98 to 100 atoms): 1,034 to 1,722 s each on 16 vCPUs (AMD EPYC, Intel Xeon).", "r²SCAN+rVV10 force constants in VASP, 4 runs (98 to 100 atoms): 625 to 1,190 s each on 16 vCPUs (AMD EPYC, Intel Xeon).", "r²SCAN+rVV10 elastic constants in VASP, 5 runs (98 to 100 atoms): 1,318 to 1,570 s each on 16 vCPUs (AMD EPYC).", "HSE06 levels in VASP, 4 runs (98 to 100 atoms): 182 to 330 s each on 16 vCPUs (AMD EPYC, Intel Xeon).", "r²SCAN optical spectrum in VASP, 4 runs (98 to 100 atoms): 807 to 947 s each on 16 vCPUs (AMD EPYC).", "r²SCAN+rVV10 elastic constants in VASP, with no result: 1,340 s on 16 vCPUs (AMD EPYC)."]}